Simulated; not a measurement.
{"formula": "Li2VF6", "space_group": "P4_2/mnm", "property": "electronic permittivity and Born charges", "method": {"name": "HSE06 perturbation theory, with the ions held, on the structure from r²SCAN+U (U = 1 eV on V), in its magnetic order", "program": "dft", "known_error": "In our tests of HSE06 on 15 magnetic insulators, beside four in which it gave no value or didn't finish, the electronic permittivity was typically 6% from the measured one, and no crystal's mean error was much over 10%, except in two compounds of Eu, whose values were 20 and 51% too high."}, "notes": ["The indices and the reflectance, at normal incidence, hold well below the gap and above the vibrations, and the polarisability is by Clausius and Mossotti's relation. A single permittivity is a mean over directions, and the single index and the reflectance follow from the mean electronic permittivity. The principal indices are listed lowest first, and the birefringence is their spread.", "Tensors have x along a and y in the plane of a and b, and a Born tensor is that of the atom at its site's listed position, with a row for each direction of the field. An element's sites are numbered in the structure's order.", "The structure's stability wasn't tested in HSE06.", "The remaining notes are on the crystal's structure and ground state.", "In our tests on five chlorides and bromides, the gap in r²SCAN with a U was up to 1.5 eV too narrow. We have tested no fluoride, whose gap may be several eV too narrow.", "r²SCAN+U can choose the wrong magnetic order, or give one to a crystal that really has none.", "A U can give moments to a compound with one d electron that really has none, as it does the metal SrVO₃, and VO₂, whose ions really pair."], "caution": "Some of these results are doubtful; see the notes after them.", "values": {"electronic_permittivity": 2.35, "refractive_index": 1.53, "principal_refractive_indices": [1.529, 1.529, 1.544], "birefringence": 0.015, "reflectance_below_the_gap": 0.044, "electronic_polarisability_Å3_per_formula_unit": 6.9, "electronic_permittivity_tensor": [[2.34, 0, 0], [0, 2.34, 0], [0, 0, 2.38]], "born_charges_e": [{"site": "Li", "mean": 1.2, "tensor": [[1.19, 0.06, 0], [0.06, 1.19, 0], [0, 0, 1.23]]}, {"site": "V", "mean": 4.29, "tensor": [[4.29, 0.41, 0], [0.41, 4.29, 0], [0, 0, 4.29]]}, {"site": "F1", "mean": -1.15, "tensor": [[-1.39, -0.76, 0], [-0.76, -1.39, 0], [0, 0, -0.66]]}, {"site": "F2", "mean": -1.1, "tensor": [[-0.97, -0.31, -0.42], [-0.31, -0.97, -0.42], [-0.41, -0.41, -1.36]]}]}, "structure": {"cell": {"a": 4.566, "c": 8.921}, "sites": [["Li", "4e", 0, 0, 0.3321], ["V", "2a", 0, 0, 0], ["F", "4f", 0.2809, 0.2809, 0], ["F", "8j", 0.305, 0.305, 0.3453]], "relaxed_in": "r²SCAN+U (U = 1 eV on V)", "starting_structure": "a calculated one from the Materials Project"}, "ground_state": {"method": "r²SCAN+U", "program": "dft", "energy_above_hull_meV_per_atom": 0, "magnetic_order": "ferromagnetic", "kind_of_order_is_decided_in_this_method": false}, "notes_on_the_results": {"notes": ["Where the gap without exact exchange is narrow or closed, as it is here, HSE06's electronic permittivity can be far off.", "The remaining notes are on the crystal's structure and ground state.", "The magnetic order is undecided, since the lowest states are too close to rank with confidence."]}, "run_times": {"this_property": ["HSE06 single point (18 atoms, 32 k-points, spin-polarised): 1.9 min on 16 vCPUs (AMD EPYC).", "HSE06 DFPT permittivity and Born charges with their ground state (18 atoms, 32 k-points, further k-points of its own for the field's response, spin-polarised): 1.7 min on 32 vCPUs (Intel Xeon).", "Together these used 85 vCPU-minutes."]}}